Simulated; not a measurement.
{"step": "cyclo[CH2CH2CHCHCH]* → CpH* + H*", "abbreviations": {"CpH": "cyclopentadiene, C5H6"}, "face": "ε-TaN(10-11)", "about": "Part of a network of reactions for the thermal atomic layer deposition of TaN on itself. The slab was cut from the crystal at rev-vdW-DF2's lattice (a = 5.210, c = 2.913 Å), and is 9.2 Å thick, with its lowest 58% of atoms held and N outermost. In rev-vdW-DF2 it had the lowest surface energy of 12 endings with the film's own formula, of 4 low-index faces that aren't polar, each in its smallest cell. In rev-vdW-DF2's tests of this slab with Cl, CO and an adatom, a finer k-mesh than the energies' moved an energy of adsorption by up to 0.02 eV (0.7%), a wider cell (where the site was the same) by 0.006 eV (0.3%), and more held layers by 0.03 eV (1.1%), where the percentages are of those energies' mean size. Vibrations are taken on a rigid slab, so by the reduced mass the stretch of a bond to one of its N, other than H's, can be a quarter or more too low. The film is taken to be this form of the crystal, though it may grow in another, or be amorphous.", "method": "Plane-wave PAW DFT in our DFT code. rev-vdW-DF2 made the structures and vibrations, from starts that learned potentials proposed, and r²SCAN+rVV10, optB88-vdW and RPBE are single points on those structures. optB88-vdW is close kin to rev-vdW-DF2, so their agreement shows little, and RPBE has no dispersion, so it binds large fragments too weakly. A star marks what is adsorbed. Each fragment is alone in its cell on a clean face, where a film that grows is crowded and rough. Energies are electronic, with no zero-point energy unless they say so. The slab is Ta48N48, with its lowest 56 atoms held, in a cell of 1.12 nm² by 25 Å, with a dipole correction. Its k-mesh is 2×2 shifted for structures and 3×3 shifted for energies, which are extrapolated from a Gaussian smearing of 0.2 eV. Each energy had a search for lower electronic states. rev-vdW-DF2's also tested for a magnet, and the other methods have spin only where it found one. Wavenumbers are with the slab held still, so by the reduced mass the stretch of a bond to one of its atoms is too low, by up to about half where that atom is much the lighter. Reactants and products are each at their lowest found, and apart, from runs that aren't among those timed here. Atoms count as bonded within 1.22 times the sum of their covalent radii plus 0.1 Å, and hollows of different stacking aren't told apart.", "search": "The learned potential PET-MAD began 18 scans and 40 guesses with the bonds half made, and refined the lowest, which it also tried at 24 other places. Another learned potential climbed from 32 copies of the lowest tops. DFT tried 3 of the lowest paths, and a lower one may exist. Moves between sites and conformers are taken to be faster than the step. One calculator jumped between all these structures, which is the likely cause of any warning on its trajectory's energy.", "known_errors": ["Against 15 barriers of small molecules on Ru, Rh, Ir and NiAl, derived from measurements (three are those of functionals that match molecular beams, one of them RPBE), the mean absolute error was 0.41 eV (46% of the mean size) in rev-vdW-DF2, 0.50 (55%) in r²SCAN+rVV10, 0.35 (39%) in optB88-vdW and 0.16 (18%) in RPBE. On average rev-vdW-DF2 put the 7 from the gas 0.56 eV (77%) too low, the 5 splittings on the surface 0.29 eV (31%) too low and the 3 recombinations 0.28 eV (22%) too high. In rev-vdW-DF2, 29 differences between them of over 0.2 eV (0.87 on average) were 58% off, and 86% had the right sign. So rev-vdW-DF2 missed our pass mark (0.2 eV and 25%, with differences under 50% off and 85% right in sign). RPBE met it. Trends between faces are barely tested. No measured case had a halogen, a precursor or a large ligand, or was on Mo or a silicide.", "A random 162 steps were searched again on PET-MAD alone, about three times as hard and from another seed. In rev-vdW-DF2 its top was over 0.1 eV lower (about 14% of a typical barrier) in 24, and that much higher in 11. Only 10 of the lower ones were converged saddles that lead to the products, and those were at most 0.5 eV lower.", "As a test of the program alone, VASP made r²SCAN+rVV10 single points on the same structures for 1099 steps of smaller fragments without spin. Its barriers differed from our DFT code's by a mean 0.004 eV (0.6% of their mean size), and by at most 0.03."], "outcome": "The top is a saddle that was converged on DFT's forces, with a negative curvature along its mode. DFT relaxations from its two sides gave the structures before and after it. Those could stop at 0.05 eV/Å, so either may be a shelf and no true minimum.", "top_above_the_reactants_eV": {"rev-vdW-DF2": 0.81, "r²SCAN+rVV10": 0.92, "optB88-vdW": 0.81, "RPBE": 0.84, "range": "0.11 eV, 13% of their mean size (0.11 eV without RPBE)"}, "reaction_energy_eV": {"rev-vdW-DF2": -0.82, "r²SCAN+rVV10": -0.87, "optB88-vdW": -0.77, "RPBE": -0.58, "range": "0.29 eV, 38% of their mean size (0.10 eV without RPBE)", "signs": "agree"}, "rates": {"about": "By transition-state theory, at kT/h over the highest in free energy of the top and the two sides, with no tunnelling, diffusion or count of equivalent paths. Where two fragments meet, a constant is per site, and is to be multiplied by both coverages. The adsorbate's atoms vibrate harmonically on a rigid slab, with imaginary modes and those under 50 cm⁻¹ raised to that, which understates the entropy of what is loosely bound.", "°C": [200, 300, 400], "forward": {"rev-vdW-DF2_zero_point_change_to_the_top_eV": -0.1, "rev-vdW-DF2_prefactor_over_the_top_at_300_°C_per_s": "2.1e+13", "log10_rate_constant_per_s": {"rev-vdW-DF2": [5.6, 7.0, 8.0], "r²SCAN+rVV10": [4.5, 6.1, 7.2], "optB88-vdW": [5.6, 7.0, 8.0], "RPBE": [5.3, 6.8, 7.8], "range": [1.1, 0.9, 0.8], "range_without_RPBE": [1.1, 0.9, 0.8]}}, "backward": {"rev-vdW-DF2_zero_point_change_to_the_top_eV": 0.02, "rev-vdW-DF2_prefactor_over_the_top_at_300_°C_per_s": "5.6e+13", "log10_rate_constant_per_s": {"rev-vdW-DF2": [-3.9, -0.8, 1.5], "r²SCAN+rVV10": [-5.6, -2.1, 0.3], "optB88-vdW": [-3.4, -0.3, 1.8], "RPBE": [-1.7, 1.1, 3.0], "range": [3.9, 3.2, 2.7], "range_without_RPBE": [2.2, 1.8, 1.5]}}}, "in_rev-vdW-DF2": {"apart": {"cyclo[CH2CH2CHCHCH]*": "C to 2 Ta; C to 1 Ta (×2); H to 1 Ta", "CpH*": "C to 2 Ta; C to 3 Ta; H to 1 Ta; C to 1 Ta (×2)", "H*": "H to 2 Ta"}, "along_the_path": {"before": {"eV_against_the_top_on_the_structures_mesh": -0.13, "parting_C5–H6_Å": 1.19, "bonded": "C to 1 Ta (×3); H to 1 Ta"}, "top": {"eV_against_the_top_on_the_structures_mesh": 0.0, "parting_C5–H6_Å": 1.6, "bonded": "C to 1 Ta (×3); H to 2 Ta"}, "after": {"eV_against_the_top_on_the_structures_mesh": -0.06, "parting_C5–H6_Å": 2.08, "bonded": "C to 1 Ta (×2); H to 2 Ta"}}, "at_the_top": {"bonds_to_the_slab_Å": {"C3–Ta(s)": [2.35], "C5–Ta(s)": [2.64], "H6–Ta(s)": [1.92, 2.09], "C11–Ta(s)": [2.67]}, "own_bonds_Å": {"C1–C3": 1.43, "C3–C5": 1.43, "C5–C8": 1.51, "C1–C11": 1.4, "C8–C11": 1.51}, "bader_charge_e": -0.54, "bader_charges_e": {"C1": -0.06, "C3": -0.24, "C5": -0.07, "C8": 0.03, "C11": -0.21}, "work_function_eV": {"clean": 4.28, "with_it": 3.62}, "d_band_centre_of_the_bonded_atoms_when_clean_eV": 0.94, "largest_move_of_a_slab_atom_Å": 0.12, "wavenumbers_cm-1": "561i 94 114 127 163 257 327 470 584 681 704 729 806 843 880 918 951 955 1013 1022 1047 1075 1125 1230 1245 1317 1350 1403 1417 1520 2866 2986 3059 3103 3121 3158", "structure_Å": "C1 0.00 0.00 1.72; H2 -0.98 0.47 1.62; C3 1.23 0.72 1.87; H4 1.33 1.78 2.11; C5 2.28 -0.26 1.91; H6 2.67 -0.63 0.40; H7 3.30 -0.02 2.22; C8 1.64 -1.60 2.20; H9 1.61 -1.72 3.30; H10 2.19 -2.46 1.79; C11 0.23 -1.38 1.70; H12 -0.58 -2.10 1.89; Ta(s) 1.68 0.77 -0.45; Ta(s) 2.96 -1.86 -1.26; Ta(s) -0.55 -1.85 -0.81"}}, "run_times": ["a search for a fragment's poses with the learned potential PET-MAD (108 atoms): 545 s on 16 vCPUs (AMD EPYC).", "a search for a step's saddles with the learned potential PET-MAD (108 atoms): 2,859 s on 16 vCPUs (Intel Xeon).", "rev-vdW-DF2 search for a saddle and its ends in our DFT code, with the learned potential PET-MAD choosing the steps, 2 runs (108 atoms): 599 to 2,127 s each on 16 vCPUs (AMD EPYC, Intel Xeon).", "rev-vdW-DF2 relaxation of a slab in our DFT code (96 atoms): 72 s on 16 vCPUs (AMD EPYC).", "rev-vdW-DF2 single point on a slab in our DFT code, with a search for lower electronic states, 3 runs (96 to 108 atoms): 51 to 1,231 s each on 16 vCPUs (Intel Xeon).", "r²SCAN+rVV10 single point on a slab in our DFT code, with a search for lower electronic states, 2 runs (96 to 108 atoms): 514 to 612 s each on 16 vCPUs (Intel Xeon).", "optB88-vdW single point on a slab in our DFT code, with a search for lower electronic states, 2 runs (96 to 108 atoms): 78 to 239 s each on 16 vCPUs (AMD EPYC, Intel Xeon).", "RPBE single point on a slab in our DFT code, with a search for lower electronic states, 2 runs (96 to 108 atoms): 69 to 153 s each on 16 vCPUs (Intel Xeon).", "searches for saddles and their ends with a learned potential, and not DFT (108 atoms): 28 s on one shared H100.", "rev-vdW-DF2 force constants of an adsorbate by finite differences in our DFT code, 2 runs (108 atoms): 2,768 to 5,823 s each on 16 vCPUs (Intel Xeon)."]}